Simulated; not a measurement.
{"formula": "Li6FeCl8", "space_group": "I4/mmm", "property": "lattice thermal conductivity", "of": {"temperature_K": 300}, "method": {"name": "harmonic phonons by finite displacements in r²SCAN+U", "program": "Our DFT code for the forces and phonopy 4.13 for the interpolation, with our own scripts for the force constants and sums", "known_error": "In our tests of r²SCAN, 11 of 136 crystals with a measured structure had an imaginary mode, and in 7 crystals whose lowest mode was at 20i to 73i cm⁻¹, VASP's lay within 9 cm⁻¹ of it."}, "notes": ["Its magnetic state has less symmetry than its space group, as has any distortion that comes with it, which can split modes, and where it makes two kinds of one named point, the softer is listed.", "Wavevectors q are in the reciprocal axes of the conventional cell.", "The remaining notes are on the crystal's structure and ground state.", "In our tests on five chlorides and bromides, the gap in r²SCAN with a U was up to 1.5 eV too narrow.", "r²SCAN+U can choose the wrong magnetic order, or give one to a crystal that really has none.", "With a U, an order of the d orbitals can distort a crystal far more than it really does."], "caution": "Some of these results are doubtful; see the notes after them.", "structure": {"cell": {"a": 7.243, "c": 10.289}, "sites": [["Li", "4c", 0, 0.5, 0], ["Li", "8f", 0.25, 0.25, 0.25], ["Fe", "2a", 0, 0, 0], ["Cl", "4d", 0, 0.5, 0.25], ["Cl", "4e", 0, 0, 0.2433], ["Cl", "8h", 0.242, 0.242, 0]], "relaxed_in": "r²SCAN+U (U = 2.5 eV on Fe)", "starting_structure": "a calculated one from the Materials Project"}, "values": {"conductivity_W_per_m_K": null}, "ground_state": {"method": "r²SCAN+U", "program": "our DFT code", "energy_above_hull_meV_per_atom": 2, "magnetic_order": "antiferromagnetic"}, "notes_on_the_results": {"notes": ["No conductivity was calculated, since the Boltzmann equation needs every phonon to be real.", "There are imaginary modes at 5 of the 6 wavevectors that were calculated. The lowest calculated mode is 163i cm⁻¹ at the zone-boundary point q = (0, 0, 1). It has 68% of its kinetic energy on Cl and 32% on Li. Li moves furthest. So the crystal would distort at 0 K, unless zero-point motion prevents it. Heat can make such a structure stable, which harmonic phonons can't show.", "Its d or f orbitals are ordered, and how its modes split depends on which of their states the search found.", "The remaining notes are on the crystal's structure and ground state.", "The crystal's structure is within 0.1 Å of space group Fm-3m.", "The crystal's relaxation began in space group Fm-3m with 15 atoms in the primitive cell, and didn't keep that symmetry.", "The spins lie 7.2 Å or more apart and hardly couple, so they would be paramagnetic at all but the lowest temperatures."]}, "run_times": {"this_property": ["Our DFT code, r²SCAN+U single point, 131 runs (spin-polarised): from 32 s (30 atoms, 32 k-points) to 7.2 min (60 atoms, 16 k-points) on 16 vCPUs, summing to 3.4 h.", "Our DFT code, PBEsol+U single point, 2 runs (30 atoms, 24 k-points, spin-polarised): 17 to 37 s each on 4 vCPUs.", "Our DFT code, PBEsol+U search for the lowest filling of the orbitals (30 atoms, 4 k-points, spin-polarised, light settings): 2.7 min on 4 vCPUs (Intel Xeon Platinum 8488C).", "Our DFT code, PBEsol+U relaxation (30 atoms, 24 k-points, spin-polarised, 6 steps): 59 s on 4 vCPUs (Intel Xeon 6975P-C).", "Our DFT code, PBEsol+U relaxation (30 atoms, 72 k-points, spin-polarised, 2 steps): 4 s on one H100 GPU.", "Our DFT code, PBEsol+U single point with band energies (30 atoms, 72 k-points, bands at 52 k-points, spin-polarised): 2.8 min on 4 vCPUs (Intel Xeon Platinum 8124M).", "Our DFT code, PBEsol+U single point with band energies (30 atoms, 72 k-points, bands at 22 k-points, spin-polarised): 20 s on 16 vCPUs (AMD EPYC).", "Our DFT code, PBEsol+U DFPT permittivity and Born charges with their ground state (30 atoms, 24 k-points, further k-points of its own for the field's response, spin-polarised): 3.4 min on 4 vCPUs (Intel Xeon 6975P-C).", "phonopy, phonon spectrum and thermal properties from given force constants (15 atoms): 8 s on 4 vCPUs (AMD EPYC).", "phonopy, phonon density of states from given force constants (15 atoms): 4 s on 4 vCPUs (AMD EPYC).", "Together these used 56 vCPU-hours and 4 s of an H100."]}}